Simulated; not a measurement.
{"formula": "Mg2Pd3In", "space_group": "P-3m1", "property": "plasma frequency and Fermi velocity", "method": {"name": "r²SCAN", "program": "The DFT code and BoltzTraP2 26.3.1", "known_error": "In our tests on 28 metals, its plasma frequencies missed the measured ones by 13% in the median and were mostly too high, most of all in the magnets Fe and FeSn, at 1.7 and 2.6 times the measured."}, "notes": ["BoltzTraP2 interpolated the bands from 4446 irreducible k-points. The sums over the Fermi surface are at 300 K, without spin–orbit coupling. The plasma frequency is Drude's, unscreened. All electrons are taken to have one mean free path λ, which isn't calculated. Correlations that make electrons heavier are left out."], "values": {"plasma_frequency_eV": 7.22, "rms_fermi_velocity_1e5_m_per_s": 9.55, "resistivity_times_mean_free_path_1e-16_ohm_m2": 9.24, "lowest_plasma_frequency_eV": 7.11, "highest_plasma_frequency_eV": 7.28, "resistivity_times_mean_free_path_along_best_axis_1e-16_ohm_m2": 9.09, "resistivity_times_mean_free_path_along_worst_axis_1e-16_ohm_m2": 9.55}, "structure": {"cell": {"a": 4.522, "c": 5.526}, "sites": [["Mg", "2d", "1/3", "2/3", 0.1646], ["Pd", "1a", 0, 0, 0], ["Pd", "2d", "1/3", "2/3", 0.6719], ["In", "1b", 0, 0, 0.5]], "relaxed_in": "r²SCAN", "starting_structure": "a calculated one from the Alexandria database"}, "ground_state": {"method": "r²SCAN", "program": "dft", "energy_above_hull_meV_per_atom": 0, "magnetic_order": "none"}, "notes_on_the_results": {"notes": ["The plasma frequency is 7.28 eV in the ab plane and 7.11 along c, with a root mean square of 7.22. On their own k-mesh, these sums have 0.36 states per eV and atom at the Fermi level.", "The resistivity times λ is 9.09 × 10⁻¹⁶ Ω m² in the ab plane and 9.55 along c, with a harmonic mean of 9.24."]}, "run_times": {"this_property": ["r²SCAN single point with band energies, 6 runs (6 atoms, 525 k-points): from 13 s (bands at 102 k-points) to 35 s (bands at 320 k-points) on 4 vCPUs (AMD EPYC), summing to 2.3 min.", "r²SCAN single point with band energies, 5 runs (6 atoms, 525 k-points): from 9 s (bands at 606 k-points) to 20 s (bands at 1,661 k-points) on 16 vCPUs (AMD EPYC), summing to 71 s.", "BoltzTraP2, band interpolation and Boltzmann transport, 4 runs (6 atoms, 4 bands): from 9 s (231 irreducible k-points) to 27 s (1,661 irreducible k-points) on 4 vCPUs (AMD EPYC), summing to 60 s.", "BoltzTraP2, band interpolation and Boltzmann transport (6 atoms, 4 bands, 4,446 irreducible k-points): 87 s on 32 vCPUs (AMD EPYC).", "Together these used 79 vCPU-minutes."]}}